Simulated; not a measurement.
{"formula": "CeAl2Ge2", "space_group": "P-3m1", "property": "electric field gradients and quadrupole couplings", "method": {"name": "r²SCAN", "program": "dft", "known_error": "In our tests on 74 crystals, none a known magnet or with a U, 83 quadrupole couplings lay typically 10% from the measured ones, but small ones can be far off, and in four salts with nearly degenerate d orbitals Fe's Mössbauer splittings were mostly 1.6 to 3 times too large."}, "notes": ["The gradients are for atoms at rest. Vzz is the tensor's principal value of largest size. A coupling is the size of eQVzz/h, for the isotope's tabulated quadrupole moment Q (Stone, IAEA, INDC(NDS)-0833, 2021).", "Spin–orbit coupling is left out, which can move the gradients at and beside Ce. In our tests it moved some heavy elements' by next to nothing, and Bi's in Bi₂Se₃ by over half.", "The gradients are those of the magnetic state, whose order, uneven filling of the orbitals or slight distortion can give a site a gradient or an asymmetry that the structure's symmetry forbids. Where it makes a site's atoms differ, the largest is given. An NQR line leaves out the hyperfine field of that order, which would split it.", "The remaining notes are on the crystal's structure and ground state.", "r²SCAN leaves the 4f electron of trivalent Ce at the Fermi level, which can make an insulator a metal. A partly filled 4f shell has several states in r²SCAN, and a calculation can end in one that is up to 0.1 eV per atom above the lowest.", "r²SCAN can give a metal moments that are too large, or that the real one lacks, and can choose the wrong order."], "caution": "Some of these results are doubtful; see the notes after them.", "structure": {"cell": {"a": 4.268, "c": 6.977}, "sites": [["Ce", "1a", 0, 0, 0], ["Al", "2d", "1/3", "2/3", 0.3632], ["Ge", "2d", "1/3", "2/3", 0.7312]], "relaxed_in": "r²SCAN", "starting_structure": "a calculated one from the Materials Project"}, "values": {"sites": {"Ce": {"Vzz_1e21_V_per_m2": null}, "Al": {"Vzz_1e21_V_per_m2": -0.41, "asymmetry": 0.1, "Vzz_axis": "along c (towards a neighbouring Ge)", "isotope": "27Al", "quadrupole_coupling_size_MHz": 1.47, "highest_NQR_line_MHz": 0.44}, "Ge": {"Vzz_1e21_V_per_m2": -2.34, "asymmetry": 0.15, "isotope": "73Ge", "quadrupole_coupling_size_MHz": 11.1, "highest_NQR_line_MHz": 1.84}}}, "ground_state": {"method": "r²SCAN", "program": "dft", "energy_above_hull_meV_per_atom": 0, "magnetic_order": "antiferromagnetic", "kind_of_order_is_decided_in_this_method": false}, "notes_on_the_results": {"notes": ["In 10²¹ V/m², Vzz comes out as +1.8 (asymmetry 0.73) at Ce. That isn't given as a value, since the f shell may be partly filled, and this calculation can't be relied on for which of its orbitals are filled.", "By Löwdin's projections, Al's p orbital along the axis of Vzz holds 0.64 electrons, and the two across it 0.61 each on average. These counts move charge from anions to cations, so they compare only between sites with like neighbours, and to about 0.03 electron. In our tests an imbalance of under 0.2 electron followed the gradient poorly.", "At Ge, a coarser mesh of k-points may change the gradient by up to a quarter, or by 0.04 × 10²¹ V/m² where it is small.", "The remaining notes are on the crystal's structure and ground state.", "The magnetic order is undecided, since the states that were compared may fill their orbitals differently.", "In its magnetic order, a distortion strains the crystal by up to 0.4%, which is averaged out in the structure that is given."]}, "run_times": {"this_property": ["r²SCAN single point with electric field gradients, 2 runs (10 atoms, spin-polarised): 2.2 min (840 k-points) and 9.4 min (1,792 k-points) on 16 vCPUs (AMD EPYC).", "r²SCAN single point (10 atoms, 400 k-points, spin-polarised): 2.1 min on 16 vCPUs (AMD EPYC).", "Together these used 3.6 vCPU-hours."]}}